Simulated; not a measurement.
{"reaction": "Ir(hfac)(C2H4)2 → Ir(hfac)(C2H4) + C2H4", "what": "Loss of C2H4 from bis(ethylene)(hexafluoroacetylacetonato)iridium as a neutral molecule, in the gas", "ligands": {"hfac": "hexafluoroacetylacetonato", "C2H4": "ethylene"}, "about": "Each species is calculated as one uncharged molecule in vacuum, in its lowest form found, whatever its form in a real solid, liquid or vapour. Molecules are chosen to fill series, and some have never been made.", "series": ["Loss of C2H4 from Ir(C2H4)2Z as a neutral molecule, in the gas"], "method": {"program": "The DFT code, in Gaussian basis sets, with all electrons and scalar relativity (X2C).", "structures": "Shapes, conformers and spins were searched with the learned potential OrbMol-v2. The lowest few of each spin were then relaxed in PBE0-D3(BJ), which also gave the harmonic vibrations. That used x2c-TZVPPall on C and H, and the energies' basis on other atoms.", "energies": "Single points on those structures, each with a search for lower electronic states, in x2c-TZVPPall (quadruple zeta from K on) with added diffuse functions, and with no counterpoise correction. Open shells are unrestricted, and so is a singlet where that lowers it. Each species has the spin that is lowest in ωB97M-V, which is the main method. ωB97M(2) is a double hybrid. Its second-order term can fail badly for a partly filled d shell, above all in the first row.", "CCSD(T)": "On restricted Hartree–Fock orbitals, in x2c-TZVPPall, plus MP2's change on going to x2c-QZVPPall with added diffuse functions. Hf to Hg instead have cc-pwCVTZ-PP and cc-pwCVQZ-PP, with core potentials. The valence is correlated, with any shells just under it, and the rest is frozen. It isn't extrapolated to a complete basis.", "thermal_terms": "An ideal gas at 1 bar, of rigid rotors with PBE0-D3(BJ)'s unscaled harmonic vibrations. The entropy of modes under about 100 cm⁻¹ is damped by Grimme's formula. Only one conformer counts, so entropies and free energies of floppy molecules are rough. All the methods share these terms, and the spin–orbit shift.", "charges_and_bond_orders": "Intrinsic charges and spin populations come from the DFT code's own form of intrinsic atomic orbitals, and bond orders are Wiberg–Mayer indices in similar orbitals.", "spin_orbit_coupling": "Its shift is that of self-consistent two-component PBE0, in a triple-zeta basis with spin–orbit core potentials on heavy atoms. A light degenerate radical has its first-order lowering instead, and a free F, Cl or Br atom has its hydride's shift plus that lowering (an atom's from the DFT code's built-in PBE atom)."}, "check_against_measurements": "This reaction counts as unchecked, as the check had too few cases like it. On 25 measured binding enthalpies of neutral ligands (mostly CO on transition metals, and amines and ethers on group 13), ωB97M-V is off by a mean of 13 kJ/mol (12%), and misses the marks that were set beforehand.", "check_of_the_search": "Of 139 random reactions that were searched again, with 2.5 times the effort and other random starts, 0 of 263 species and 2 of 32 saddles came out over 4 kJ/mol lower. The largest fall in a barrier was 41 kJ/mol (13%). The reaction enthalpies moved by a mean of 0.1 kJ/mol (0.04%). That leaves out 1 whose repeat hadn't ended.", "products_less_reactants": {"enthalpy_at_298_K_kJ_per_mol": {"ωB97M-V": 228.6, "PBE0-D3(BJ)": 237.4, "r²SCAN-D4": 239.5, "ωB97M(2)": 247.3, "CCSD(T)": 239.4}, "agreement": "The 5 values agree on its sign. They span 19 kJ/mol, or 8% of ωB97M-V's.", "its_parts_kJ_per_mol": {"ωB97M-V electronic energy": 245.1, "spin–orbit shift": -7.5, "PBE0-D3(BJ) zero-point energy": -12.7, "heating to 298 K": 3.6}, "PBE0-D3(BJ)_entropy_at_298_K_J_per_mol_K": 184, "ωB97M-V_Gibbs_energy_at_1_bar_kJ_per_mol": {"298 K": 174, "500 K": 136, "700 K": 99}, "D3(BJ)_dispersion's_part_of_PBE0's_value_kJ_per_mol": 16.0}, "the_broken_bond_in_PBE0-D3(BJ)": {"ligand": "C2H4", "binds": "by 2 of its 2 possible donor atoms", "distances_Å": {"Ir–C": [2.095, 2.095]}, "sum_of_those_bonds'_orders": 1.24, "ligand's_intrinsic_charge_e": -0.11, "ligand's_Bader_charge_e": -0.06, "electronic_energy_to_part_the_unrelaxed_fragments_kJ_per_mol": 322, "their_relaxation_afterwards_kJ_per_mol": {"the rest": -22, "the ligand": -45}}, "ceilings_on_the_rate": {"method": "A rough ceiling, as no path was searched: the equilibrium constant, times the rate at which the two products would rejoin if every collision of hard spheres 5 Å across did so, and at most kT/h. A barrier to rejoining, a change of spin or the need to line up makes the real rate lower, perhaps by powers of ten. It's the forward rate alone, in the high-pressure limit, so a small molecule at a reactor's pressure can be far slower, and a surface far faster. The rates aren't checked against measurements, and an error of 10 kJ/mol changes one 8-fold at 300 °C. The methods share their entropies, whose error can be tenfold too, and isn't in the spread.", "200 °C": {"log10_of_the_rate_per_s": {"ωB97M-V": -5.7, "PBE0-D3(BJ)": -6.7, "r²SCAN-D4": -6.9, "ωB97M(2)": -7.8, "CCSD(T)": -6.9}, "spread_across_methods_in_powers_of_ten": 2.1, "in_ωB97M-V": {"set_by": "the products' parting", "ΔH_kJ_per_mol": 227, "log10_of_the_prefactor_of_exp(−ΔH/RT)_per_s": 19.4}}, "300 °C": {"log10_of_the_rate_per_s": {"ωB97M-V": -1.3, "PBE0-D3(BJ)": -2.1, "r²SCAN-D4": -2.3, "ωB97M(2)": -3.0, "CCSD(T)": -2.3}, "spread_across_methods_in_powers_of_ten": 1.7, "in_ωB97M-V": {"set_by": "the products' parting", "ΔH_kJ_per_mol": 226, "log10_of_the_prefactor_of_exp(−ΔH/RT)_per_s": 19.3}}, "400 °C": {"log10_of_the_rate_per_s": {"ωB97M-V": 1.7, "PBE0-D3(BJ)": 1.0, "r²SCAN-D4": 0.9, "ωB97M(2)": 0.3, "CCSD(T)": 0.9}, "spread_across_methods_in_powers_of_ten": 1.5, "in_ωB97M-V": {"set_by": "the products' parting", "ΔH_kJ_per_mol": 225, "log10_of_the_prefactor_of_exp(−ΔH/RT)_per_s": 19.2}}}, "species": [{"species": "Ir(hfac)(C2H4)2", "name": "bis(ethylene)(hexafluoroacetylacetonato)iridium", "formula": "C9H9F6IrO2", "spin": "singlet", "spins_tried": ["singlet", "triplet"], "starts_relaxed": {"by the learned potential": 38, "by DFT, until clearly higher": 5}, "in_PBE0-D3(BJ)": {"bonds_to_the_centre": [{"ligand": "hfac", "count": 1, "binds": "by 2 of its 2 possible donor atoms", "distances_Å": {"Ir–O": [2.048, 2.048]}, "sum_of_those_bonds'_orders": 0.7, "ligand's_intrinsic_charge_e": -0.53}, {"ligand": "C2H4", "count": 2, "binds": "by 2 of its 2 possible donor atoms", "distances_Å": {"Ir–C": [2.094, 2.094]}, "sum_of_those_bonds'_orders": 1.24, "ligand's_intrinsic_charge_e": -0.11}], "angles_degrees": {"C2H4–Ir–C2H4": [96], "C2H4–Ir–O": [86, 87, 177], "O–Ir–O": [91]}, "centre's_charge_e": {"intrinsic": 0.75, "Bader": 0.78}, "dipole_moment_D": 1.23, "highest_filled_level_eV": -6.44, "orbital_gap_eV": 3.53, "zero_point_energy_kJ_per_mol": 467.5, "entropy_at_298_K_J_per_mol_K": 574, "strongest_harmonic_infrared_bands_[cm⁻¹,km/mol]": [[1201, 469], [1227, 160], [1241, 497], [1284, 422], [1673, 322]], "atoms_Å": "Ir 0.000 0.000 0.000; F -3.900 1.736 3.195; C -2.981 2.110 2.305; F -2.179 2.998 2.892; F -3.607 2.717 1.298; C -2.156 0.927 1.776; O -1.294 1.284 0.934; C -2.433 -0.347 2.256; C -1.749 -1.485 1.844; C -2.146 -2.842 2.443; F -3.129 -2.738 3.337; F -2.555 -3.663 1.477; F -1.098 -3.400 3.047; O -0.810 -1.584 1.015; H -3.218 -0.459 2.984; C 1.179 1.681 -0.412; C 0.248 1.494 -1.447; H 0.996 2.433 0.349; H 2.226 1.447 -0.568; H -0.651 2.103 -1.480; H 0.568 1.114 -2.410; C 1.670 -1.220 -0.331; C 0.738 -1.407 -1.365; H 1.738 -1.948 0.472; H 2.582 -0.663 -0.509; H 0.091 -2.279 -1.355; H 0.923 -0.996 -2.350"}}, {"species": "Ir(hfac)(C2H4)", "name": "(ethylene)(hexafluoroacetylacetonato)iridium", "formula": "C7H5F6IrO2", "spin": "singlet", "spins_tried": ["singlet", "triplet"], "starts_relaxed": {"by the learned potential": 54, "by DFT, until clearly higher": 6}, "in_PBE0-D3(BJ)": {"bonds_to_the_centre": [{"ligand": "hfac", "count": 1, "binds": "by 2 of its 2 possible donor atoms", "distances_Å": {"Ir–O": [1.91, 2.014]}, "sum_of_those_bonds'_orders": 1.11, "ligand's_intrinsic_charge_e": -0.48}, {"ligand": "C2H4", "count": 1, "binds": "by 2 of its 2 possible donor atoms", "distances_Å": {"Ir–C": [2.087, 2.087]}, "sum_of_those_bonds'_orders": 1.26, "ligand's_intrinsic_charge_e": -0.17}], "angles_degrees": {"C2H4–Ir–O": [93, 173], "O–Ir–O": [94]}, "centre's_charge_e": {"intrinsic": 0.65, "Bader": 0.76}, "dipole_moment_D": 1.5, "highest_filled_level_eV": -6.44, "orbital_gap_eV": 3.57, "zero_point_energy_kJ_per_mol": 320.6, "entropy_at_298_K_J_per_mol_K": 538, "strongest_harmonic_infrared_bands_[cm⁻¹,km/mol]": [[1199, 492], [1226, 185], [1241, 455], [1282, 463], [1377, 144]], "atoms_Å": "Ir 0.000 0.000 0.000; F -2.303 -0.646 3.876; C -2.211 -1.720 3.092; F -3.367 -1.855 2.443; F -2.052 -2.787 3.874; C -1.058 -1.563 2.103; O -1.222 -0.544 1.363; C -0.016 -2.478 2.102; C 1.062 -2.398 1.232; C 2.164 -3.457 1.305; F 3.338 -2.883 1.568; F 1.932 -4.367 2.250; F 2.269 -4.094 0.138; O 1.270 -1.525 0.343; H -0.049 -3.288 2.811; C -1.447 1.160 -0.958; C -0.740 1.951 -0.031; H -2.448 0.809 -0.730; H -1.241 1.255 -2.021; H 0.013 2.654 -0.380; H -1.187 2.219 0.921"}}, {"species": "C2H4", "name": "ethylene", "formula": "C2H4", "smiles": "C=C", "spin": "singlet"}], "run_times": ["search over shapes, conformers and spins, with the learned potential OrbMol-v2, 3 runs (6 to 27 atoms): 14 to 294 s each on 4 vCPUs (AMD EPYC).", "PBE0-D3(BJ) relaxations and vibrations, in the DFT code, 2 runs (21 to 27 atoms): 994 to 1,476 s each on 16 vCPUs (AMD EPYC).", "single points in four functionals, with PBE0's charges and bond orders, in the DFT code, 2 runs (21 to 27 atoms): 345 to 551 s each on 16 vCPUs (AMD EPYC).", "PBE0-D3(BJ) relaxations and vibrations, in the DFT code (6 atoms): 10 s on 4 vCPUs (AMD EPYC).", "single points in four functionals, with PBE0's charges and bond orders, in the DFT code (6 atoms): 17 s on 4 vCPUs (AMD EPYC).", "PBE0 single points without and with spin–orbit coupling, in the DFT code (27 atoms): 18 s on 16 vCPUs (AMD EPYC).", "CCSD(T) in a triple-zeta basis, and MP2 in a quadruple-zeta one, in the DFT code, 2 runs (21 to 27 atoms): 69 to 122 s each on one H200.", "PBE0 single points without and with spin–orbit coupling, in the DFT code (21 atoms): 46 s on 8 vCPUs (AMD EPYC).", "PBE0 single points without and with spin–orbit coupling, in the DFT code (6 atoms): 3 s on 4 vCPUs (AMD EPYC).", "CCSD(T) in a triple-zeta basis, and MP2 in a quadruple-zeta one, in the DFT code (6 atoms): 5 s on 4 vCPUs (AMD EPYC).", "PBE0-D3(BJ) single points of the two unrelaxed fragments, in the DFT code (21 atoms): 102 s on 8 vCPUs (AMD EPYC)."]}